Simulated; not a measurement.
{"formula": "YSb3O9", "space_group": "Cmcm", "property": "band gap under pressure", "method": {"name": "r²SCAN, from cells of slightly less and more volume with the shape and atoms relaxed, at 0 K", "program": "dft", "known_error": "In our tests of r²SCAN on nine mostly stiff crystals without moments, the gap's dE/d ln V was on average 1.0 eV from the measured one and its dE/dP 7 meV per GPa, though a soft crystal's error per GPa can be many times that."}, "notes": ["The slopes leave out spin–orbit coupling, which can change them.", "The remaining notes are on the crystal's structure and ground state.", "The gap in r²SCAN is typically 20 to 30% too narrow, by our tests."], "structure": {"cell": {"a": 6.545, "b": 8.787, "c": 11.465}, "sites": [["Y", "4c", 0, 0.253, 0.25], ["Sb", "4a", 0, 0, 0], ["Sb", "8f", 0, 0.3769, 0.593], ["O", "4c", 0, 0.5472, 0.25], ["O", "8f", 0, 0.1613, 0.6201], ["O", "8f", 0, 0.3932, 0.076], ["O", "16h", 0.194, 0.1161, 0.1031]], "relaxed_in": "r²SCAN", "starting_structure": "a guess, made by putting other elements into another crystal's structure, and relaxing or resizing it with learned potentials"}, "values": {"gap_slope_with_pressure_meV_per_GPa": 47.9, "gap_slope_with_log_volume_eV": -7.29, "least_direct_gap_slope_with_log_volume_eV": -7.29, "hydrostatic_bulk_modulus_GPa": 152}, "ground_state": {"method": "r²SCAN", "program": "dft", "energy_above_hull_meV_per_atom": 26, "band_gap_eV": 2.45, "band_gap_with_spin_orbit_eV": 2.46, "magnetic_order": "none"}, "notes_on_the_results": {"notes": ["With 2% less and more volume (steps of 0.02 in ln V), and the shape and atoms relaxed, the pressure changes by +3.20 and −2.88 GPa, which is a bulk modulus of 152 GPa. Each 1% of volume changes a by 0.36%, b by 0.35% and c by 0.29%.", "The r²SCAN gap changes by +144 meV when squeezed and by −147 meV when stretched, so dE/d ln V is −7.29 eV and dE/dP is 47.9 meV per GPa.", "The gap stays direct, so the least direct gap has nearly the same slope.", "The remaining notes are on the crystal's structure and ground state.", "The crystal lies 26 meV per atom above another structure of this formula, one built by analogy with a form of YTa₃O₉, in space group P2_1/m."]}, "run_times": {"this_property": ["r²SCAN relaxation in a fixed cell, 6 runs (26 atoms, 144 k-points): from 11 s (1 step) to 49 s (6 steps) on 16 vCPUs, summing to 2.6 min.", "r²SCAN single point with band energies (26 atoms, 30 k-points, bands at 20 k-points): 16 s on 4 vCPUs (Intel Xeon).", "r²SCAN single point with band energies, 2 runs (26 atoms): 8 s (30 k-points, bands at 21 k-points) and 8 s (32 k-points, bands at 20 k-points) on 16 vCPUs (Intel Xeon).", "Together these used 48 vCPU-minutes."]}}